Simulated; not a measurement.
{"formula": "C4H4CoN2O10V4", "space_group": "P2_1/m", "property": "band gap", "method": {"name": "HSE06, without phonons or spin–orbit coupling", "program": "dft", "known_error": "In our tests on 44 magnetic insulators of 3d metals, HSE06 missed the measured gap, mostly an edge of absorption, by 0.7 eV on average, and was usually too wide."}, "notes": ["The least direct gap is taken within one spin.", "HSE06's band edges were sought on its k-mesh, at points where the ground state's bands lie at or near their edges, and where its own levels pointed to a narrower gap. So a place that symmetry doesn't fix is usually taken from those bands, and is only rough.", "HSE06 can hold up moments and open a false gap in a compound that is really a metal, as many with one d electron or a mixed valence are.", "Coordinates of k are in the reciprocal axes of the conventional cell.", "The remaining notes are on the crystal's structure and ground state.", "r²SCAN+rVV10 can choose the wrong magnetic order, or give one to a crystal that really has none."], "structure": {"cell": {"a": 6.884, "b": 11.467, "c": 7.826, "beta": 115.97}, "sites": [["Co", "2e", 0.1863, 0.25, 0.4989], ["V", "4f", 0.0754, 0.6048, 0.9233], ["V", "4f", 0.348, 0.1047, 0.9216], ["C", "4f", 0.2152, 0.65, 0.5037], ["C", "4f", 0.4207, 0.6508, 0.5137], ["O", "2e", 0.3718, 0.25, 0.0102], ["O", "2e", 0.86, 0.25, 0.9867], ["O", "4f", 0.0859, 0.1229, 0.3021], ["O", "4f", 0.094, 0.0691, 0.9478], ["O", "4f", 0.286, 0.1233, 0.696], ["O", "4f", 0.3547, 0.5695, 0.9463], ["N", "2e", 0.4783, 0.25, 0.4836], ["N", "2e", 0.8871, 0.25, 0.5027], ["H", "4f", 0.1326, 0.5692, 0.5008], ["H", "4f", 0.49, 0.0724, 0.4787]], "relaxed_in": "r²SCAN+rVV10", "starting_structure": "a measured one from the Crystallography Open Database"}, "values": {"band_gap_eV": 1.6, "gap_type": "indirect", "valence_top_at": "near k = (0.12, 0.04, −0.05)", "conduction_bottom_at": "near k = (0.33, 0, 0.33)", "least_direct_gap_eV": 1.64, "least_direct_gap_at": "near k = (0.19, 0, −0.11)"}, "ground_state": {"method": "r²SCAN+rVV10", "program": "dft", "energy_above_hull_meV_per_atom": 126, "band_gap_eV": 0.43, "magnetic_order": "ferromagnetic", "kind_of_order_is_decided_in_this_method": false}, "notes_on_the_results": {"notes": ["Both edges belong to the majority spin.", "The remaining notes are on the crystal's structure and ground state.", "The crystal's relaxation began in space group Cmcm with 50 atoms in the primitive cell, and didn't keep that symmetry."]}, "run_times": {"this_property": ["HSE06 single point with band energies (50 atoms, 18 k-points, bands at 10 k-points, spin-polarised): 3.7 min on 32 vCPUs (Intel Xeon)."]}}